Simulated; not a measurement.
{"formula": "Ir2S3", "space_group": "R-3c", "property": "lattice thermal conductivity", "of": {"temperature_K": 600}, "method": {"name": "the phonons' Boltzmann equation with three-phonon, four-phonon and isotope scattering, and wave-like tunnelling between branches, on forces from r²SCAN", "program": "The DFT code, phono3py 4.13 and FourPhonon 1.3, with our own scripts for the force constants", "known_error": "In our test of r²SCAN near 300 K on 44 crystals that are bonded in three dimensions, it lay typically 13% above single crystals' measured values and 50% above polycrystals', and one in ten was off by a factor of 2."}, "notes": ["The conductivity is a mean over directions, for the perfect lattice as it is at 0 K, whether or not that survives to this temperature.", "The force constants were fitted to the forces in 96 randomly displaced supercells, with Born charges found by perturbation theory with r²SCAN.", "The strongest bonds set the cubic forces' share, which says little of a loosely held atom.", "The carriers' medians are weighted by the heat that each mode carries, and that of the free path needn't be the product of the other two. These medians follow whichever modes still carry the heat, so more scattering can raise them.", "Branches are counted from the lowest at each wavevector.", "The phonons' mesh has 1,089 wavevectors, and a listed mode's share of the heat is that of all its equivalent wavevectors together. The modes nearest Γ also stand for the longer waves that the mesh misses, so their shares, and those of the lowest frequencies, depend on the mesh.", "Tunnelling between branches is in the conductivity, and is left out of the shares of the heat and of the medians.", "The grains' walls are taken to scatter every phonon. The values by axis within one grain include tunnelling.", "Wavevectors q are in the reciprocal axes of the conventional cell.", "The values leave out spin–orbit coupling.", "The remaining notes are on the crystal's structure and ground state.", "The gap in r²SCAN is typically 20 to 30% too narrow, by our tests."], "structure": {"cell": {"a": 5.999, "c": 15.771}, "sites": [["Ir", "12c", 0, 0, 0.1483], ["S", "18e", 0.2969, 0, 0.25]], "relaxed_in": "r²SCAN", "starting_structure": "a calculated one from the Materials Project"}, "values": {"conductivity_W_per_m_K": 14, "conductivity_by_axis_W_per_m_K": {"a": 14, "b": 14, "c": 15}, "isotopically_pure_conductivity_W_per_m_K": 15, "conductivity_in_100_nm_grains_W_per_m_K": 8.5, "conductivity_by_axis_within_one_100_nm_grain_W_per_m_K": {"a": 8.6, "b": 8.6, "c": 8.3}, "frequency_below_which_heat_is_carried_in_100_nm_grains_cm-1": {"50%": 93, "90%": 154}, "percent_of_heat_by_the_lowest_three_branches_in_100_nm_grains": 68, "lattice_thermal_diffusivity_mm2_per_s": 5.9, "isochoric_heat_capacity_MJ_per_m3_K": 2.42, "heat_carriers": {"median_free_path_nm": 60, "median_speed_km_per_s": 2.7, "median_lifetime_ps": 21, "percent_of_heat_capacity_that_carries_half_the_heat": 2.1}, "frequency_below_which_heat_is_carried_cm-1": {"50%": 83, "90%": 142}, "percent_of_heat_by_frequency_cm-1": {"0 to 20": 2, "20 to 40": 16, "40 to 60": 13, "60 to 80": 17, "80 to 100": 22, "100 to 120": 13, "120 to 140": 6, "140 to 160": 5, "160 to 180": 2, "over 180": 3}, "percent_of_heat_by_branch": {"1": 32, "2": 19, "3": 26, "4": 5, "5": 4, "6": 3, "7 to 30": 11}, "modes_that_carry_the_most_heat": [{"branch": 3, "at": "q = (1/11, 0, 0)", "equivalent_wavevectors": 6, "frequency_cm-1": 33, "speed_km_per_s": 5.6, "lifetime_ps": 76, "percent_of_heat": 3.7}, {"branch": 3, "at": "q = (0, 0, 1/3)", "equivalent_wavevectors": 2, "frequency_cm-1": 34, "speed_km_per_s": 4.7, "lifetime_ps": 130, "percent_of_heat": 2.1}, {"branch": 1, "at": "q = (1/11, 0, 0)", "equivalent_wavevectors": 6, "frequency_cm-1": 18, "speed_km_per_s": 3.2, "lifetime_ps": 120, "percent_of_heat": 1.9}, {"branch": 1, "at": "q = (1/11, 0, 1/3)", "equivalent_wavevectors": 6, "frequency_cm-1": 24, "speed_km_per_s": 2.7, "lifetime_ps": 160, "percent_of_heat": 1.9}, {"branch": 1, "at": "q = (0, 1/11, 1/3)", "equivalent_wavevectors": 6, "frequency_cm-1": 24, "speed_km_per_s": 2.8, "lifetime_ps": 140, "percent_of_heat": 1.8}, {"branch": 3, "at": "q = (2/11, 1/11, 0)", "equivalent_wavevectors": 12, "frequency_cm-1": 83, "speed_km_per_s": 4.8, "lifetime_ps": 28, "percent_of_heat": 1.4}, {"branch": 3, "at": "q = (1/11, 1/11, 0)", "equivalent_wavevectors": 6, "frequency_cm-1": 56, "speed_km_per_s": 5.3, "lifetime_ps": 37, "percent_of_heat": 1.3}, {"branch": 1, "at": "q = (1/11, 1/11, 1/3)", "equivalent_wavevectors": 12, "frequency_cm-1": 35, "speed_km_per_s": 3.1, "lifetime_ps": 52, "percent_of_heat": 1.3}], "heat_capacity_weighted_anharmonic_linewidth_percent_of_frequency": 0.65, "cubic_forces_at_classical_thermal_displacements_percent_of_harmonic": 15, "four_phonon_percent_of_heat_carrying_phonons_scattering": 6, "tunnelling_percent_of_conductivity": 1}, "ground_state": {"method": "r²SCAN", "program": "dft", "energy_above_hull_meV_per_atom": 0, "magnetic_order": "none"}, "notes_on_the_results": {"notes": ["The conductivity would be 7% higher without four-phonon scattering, and 1% lower in the relaxation-time approximation.", "Our own correction for the longest sound waves, which phono3py's mesh samples poorly, gives 7% of the conductivity.", "By the fitted force constants, the lowest optical mode at Γ is 137 cm⁻¹, moving the atoms mostly along c, with 97% of its kinetic energy on Ir; and the lowest mode of the waves that double the cell, at q = (0, 1/2, 1), is 87 cm⁻¹, moving the atoms mostly along c, with 84% of its kinetic energy on Ir and 16% on S. A mode can be low because its atoms are heavy, so these shares needn't show which atom is held most loosely.", "A separate calculation of its harmonic spectrum, by frozen waves, found no imaginary mode at its own wavevectors."]}, "run_times": {"this_property": ["Drawing of randomly displaced supercells: 1 s on 4 vCPUs (AMD EPYC).", "r²SCAN single point, 70 runs: from 7 s (50 atoms, 2×2×2 k-mesh) to 21 s (50 atoms, 3×3×3 k-mesh) on 16 vCPUs (AMD EPYC), summing to 13 min.", "r²SCAN single point, 30 runs: from 17 s (40 atoms, 9 k-points) to 36 s (30 atoms, 18 k-points) on 4 vCPUs (AMD EPYC), summing to 11 min.", "r²SCAN DFPT permittivity and Born charges with their ground state (10 atoms, 162 k-points, further k-points of its own for the field's response): 19 s on 16 vCPUs (AMD EPYC).", "phono3py and FourPhonon, phonon Boltzmann transport with three-phonon scattering and randomly sampled four-phonon processes, after a fit of force constants to given forces (10 atoms, 1,089 three-phonon q-points): 4.2 min on 16 vCPUs (AMD EPYC).", "Together these used 5.4 vCPU-hours."]}}